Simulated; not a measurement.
{"material": "amorphous Si₇₄Sr₂₆ oxide", "nominal_atomic_percent": {"O": 63.5, "Si": 27.01, "Sr": 9.49}, "how_its_cells_were_made": "The learned potential PET-MAD-S 1.6 cooled 6 melts of about 100 atoms (starting temperature 3600 to 4400 K) at 80 to 96 K/ps, with its pressure corrected to DFT's, to 45% of their starting temperature, and then to 300 K in a few ps. VASP, in r²SCAN+rVV10 without spin, then relaxed each glass's atoms and volume at 0 K. Springs kept the hot anions from pairing. So fast a quench leaves more disorder than a real glass has, and the composition may really crystallise or unmix.", "cell": "Number 2 of 6. One cell's values scatter about the glass's.", "atoms_in_the_cell": {"O": 64, "Si": 27, "Sr": 10}, "structure": {"method": "A learned potential's quench, last relaxed in r²SCAN+rVV10 by our DFT code.", "cubic_cell_side_angstrom": 11.413, "positions_angstrom": {"O": [[11.39, 9.39, 4.06], [3.43, 10.91, 6.62], [5.92, 2.79, 3.74], [0.41, 8.86, 6.61], [8.43, 3.83, 5.92], [8.49, 2.18, 2.98], [10.01, 0.38, 8.86], [7.31, 8.17, 7.1], [1.49, 2.17, 0.49], [2.28, 4.07, 5.2], [3.33, 4.58, 8.81], [1.94, 0.44, 2.45], [5.74, 8.99, 2.86], [4.56, 0.9, 2.65], [10.8, 2.58, 10.31], [9.95, 0.69, 4.61], [4.57, 8.14, 0.68], [3.66, 1.88, 4.8], [11.24, 4.99, 9.54], [9.36, 8.59, 5.68], [9.92, 7.47, 7.8], [10.23, 4.67, 4.26], [6.65, 3.73, 7.9], [10.96, 7.03, 11.19], [4.5, 2.22, 9.53], [1.82, 2.49, 9.31], [10.25, 6.81, 2.64], [3.88, 10.67, 0.87], [5.89, 10.3, 7.46], [0.91, 7.22, 8.79], [1.07, 5.48, 3.22], [8.02, 5.89, 7.61], [11.28, 9.54, 9.01], [8.87, 11.07, 2.44], [8.84, 4.37, 10.72], [3.4, 10.08, 3.52], [3.43, 9.26, 10.11], [3.44, 2.69, 7.19], [3.6, 4.88, 3.02], [5.99, 8.64, 9.44], [11.33, 6.88, 5.08], [4.46, 4.75, 11.16], [5.02, 9.08, 5.35], [2.01, 5.89, 10.74], [8.13, 0.69, 7.11], [8.12, 10.03, 8.86], [5.68, 6.4, 2.34], [5.28, 5.65, 4.96], [1.83, 3.0, 2.83], [7.77, 4.61, 3.37], [4.25, 6.75, 9.5], [7.27, 8.09, 0.91], [1.22, 1.76, 5.95], [7.47, 0.96, 9.74], [5.93, 0.47, 5.0], [0.73, 0.29, 10.28], [8.46, 6.39, 5.27], [4.09, 8.46, 7.65], [9.37, 3.6, 8.29], [10.95, 1.52, 2.27], [3.75, 7.45, 3.71], [6.63, 3.23, 1.33], [1.97, 8.91, 0.99], [10.03, 10.36, 11.2]], "Si": [[8.68, 7.27, 6.7], [10.05, 3.94, 9.79], [0.53, 6.35, 10.14], [10.83, 10.79, 9.91], [2.58, 2.57, 5.81], [3.42, 11.19, 2.32], [6.89, 9.24, 8.23], [11.04, 6.01, 3.74], [4.49, 9.77, 6.73], [8.4, 0.26, 8.64], [7.23, 3.17, 2.8], [4.38, 8.32, 9.25], [3.35, 9.18, 0.34], [9.58, 0.95, 3.06], [1.09, 1.78, 2.03], [8.67, 4.91, 4.69], [0.84, 1.88, 10.42], [3.47, 5.49, 10.18], [5.87, 7.87, 1.62], [8.09, 4.29, 7.48], [5.08, 1.46, 4.13], [4.47, 8.88, 3.86], [10.94, 8.45, 5.25], [3.29, 2.94, 8.81], [4.66, 6.06, 3.58], [11.32, 8.26, 8.06], [2.16, 4.39, 3.62]], "Sr": [[8.86, 6.2, 0.83], [5.28, 5.82, 7.22], [11.15, 8.9, 1.57], [10.28, 1.99, 6.52], [7.77, 10.52, 0.34], [1.48, 10.9, 5.19], [6.67, 3.23, 10.36], [7.97, 10.56, 4.95], [5.7, 1.39, 7.39], [4.17, 3.14, 1.33]]}}, "density": {"method": "The volume that VASP's r²SCAN+rVV10 gave after the learned potential's quench.", "known_error": "It was 4% from the measured density (root mean square) in 45 oxide glasses and dense films.", "g_per_cm3": 2.97}, "thermal_conductivity": {"method": "Calculated by the harmonic theory of Allen and Feldman, in r²SCAN+rVV10 without spin, by our plane-wave PAW DFT code. That relaxed the cell's atoms again at its volume, to 0.003 eV/Å, and found its force constants by perturbation theory, at 500 eV and Γ. They were interpolated to 4×4×4 wavevectors, with the long-ranged forces of the Born charges. A mode's diffusivity sums its couplings to the others by the heat flux, and we gave that sum's delta function a Gaussian's standard deviation of 1.3 meV, which is four spacings of the lower half of the modes. The modes have Bose–Einstein statistics, and the structure is frozen at every temperature. Anharmonicity, the long free paths of sound waves, any electrons' heat and a film's interfaces are left out.", "known_error": "It usually reads low, and it failed its check on films. For about 55 bulk oxide glasses at room temperature, it gave a median 0.8 of the measured value, and 0.65 to 1.1 for eight in ten. About a quarter of those were measured as diffusivities, which we multiplied by our own heat capacities. For 19 oxide and nitride films the median was 0.8 too, but that range was 0.5 to 1.6, and it predicted the changes between one laboratory's films no better than assuming none. In–Zn and In–Ga–Zn oxides read 0.45 to 0.75, and no oxide of Hf or Zr could be checked. Other temperatures are nearly unchecked, and the cold values can be much lower still, as Si₃N₄'s was at 100 K.", "at_300_k_w_per_m_k": 0.742, "along_x_y_and_z_at_300_k_w_per_m_k": [0.703, 0.801, 0.721], "by_temperature_w_per_m_k": {"100 K": 0.412, "150 K": 0.54, "200 K": 0.628, "250 K": 0.693, "300 K": 0.742, "400 K": 0.81, "500 K": 0.854, "600 K": 0.883}}, "dielectric_response": {"method": "Perturbation theory in r²SCAN+rVV10 by our DFT code, on a shifted 2×2×2 mesh, with the ions' part from the harmonic modes at Γ. One soft mode can dominate that part in a cell.", "known_error": "These weren't themselves checked against measurements. In 356 oxide cells both constants were a median 2% above those of a method in VASP, whose static constant erred by about 25% against measured oxides. That one was 1.6 to 1.8 times too high for five of nine films with much La or Zr, and only 0.4 to 0.6 of the four highest measured constants, those of Nb₂O₅, SrTa₂O₆, LaLuO₃ and a bismuth borate.", "electronic_dielectric_constant": 2.43, "static_dielectric_constant": 6.99, "mean_born_charges_e": {"O": -1.71, "Si": 3.15, "Sr": 2.41}}, "run_times": ["r²SCAN+rVV10 relaxation, perturbation theory with a field and Allen–Feldman sums in our DFT code (101 atoms): 473 s on 16 vCPUs (AMD EPYC)."]}